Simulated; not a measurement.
{"formula": "C18H18Eu2N2O22", "space_group": "P-1", "property": "Bader charges", "method": {"name": "r²SCAN+rVV10, with Bader's analysis of the density", "program": "our DFT code", "known_error": "In our tests on over 100 crystals, our DFT code's and VASP's mean charges of an element differed by 0.01 e in the median, and by about 0.3 e at most, in perchlorates, where our DFT code's match a calculation with all the electrons."}, "notes": ["Sites are numbered by element in the order of the structure's list, and are given only where an element's atoms differ by 0.05 e or more.", "A Bader charge is not an oxidation state: in a salt it's usually smaller, and in an alloy it also counts how the atoms share the space.", "Our own script averages the atoms' charges, and gives any maximum of the density on a bond between two like atoms of a non-metal or metalloid to those atoms.", "The remaining notes are on the crystal's structure and ground state.", "r²SCAN puts Eu's filled 4f levels too high, which narrows the gap of a compound of divalent Eu or closes it, and its volume can be 5% too small. It also binds trivalent Eu too weakly, by about 0.6 eV for each Eu atom beyond its usual error, in our test against measurement.", "Beside the open 4f shell of trivalent Ce, Eu or Yb, the gap in r²SCAN+rVV10 usually opens at the 4f levels, and was 4 to 8 times too narrow in our tests on five oxides.", "r²SCAN+rVV10 can choose the wrong magnetic order, or give one to a crystal that really has none."], "caution": "The crystal's structure or ground state is in some doubt; see the notes after the results.", "values": {"mean_charges_e": {"N": -1.38, "H": 0.47, "Eu": 2.24, "C": 0.97, "O": -1.26}, "charges_of_unlike_sites_e": {"H1": 0.56, "H2": 0.16, "H3": 0.16, "H4": 0.66, "H5": 0.15, "H6": 0.62, "H7": 0.63, "H8": 0.63, "H9": 0.64, "C1": 1.75, "C2": 1.74, "C3": 0.52, "C4": 0.5, "C5": 0.03, "C6": 0.67, "C7": 1.78, "C8": 0.0, "C9": 1.75}, "mean_basin_volumes_Å3": {"N": 13.2, "H": 3.0, "Eu": 14.3, "C": 7.5, "O": 16.0}}, "structure": {"cell": {"a": 7.596, "b": 8.03, "c": 10.493, "alpha": 104.2, "beta": 101.05, "gamma": 92.85}, "sites": [["N", "2i", 0.163, 0.1138, 0.1783], ["H", "2i", 0.1258, 0.1281, 0.2723], ["H", "2i", 0.1379, 0.3701, 0.1865], ["H", "2i", 0.1847, 0.8558, 0.1684], ["H", "2i", 0.2646, 0.6775, 0.9701], ["H", "2i", 0.3291, 0.059, 0.8526], ["H", "2i", 0.302, 0.6048, 0.3464], ["H", "2i", 0.3129, 0.6061, 0.2001], ["H", "2i", 0.3812, 0.6928, 0.7793], ["H", "2i", 0.4623, 0.6936, 0.6524], ["Eu", "2i", 0.3028, 0.3168, 0.6282], ["C", "2i", 0.009, 0.0011, 0.4285], ["C", "2i", 0.0472, 0.5008, 0.4407], ["C", "2i", 0.1778, 0.2516, 0.1302], ["C", "2i", 0.2014, 0.9563, 0.1179], ["C", "2i", 0.2416, 0.2349, 0.0127], ["C", "2i", 0.258, 0.931, 0.9963], ["C", "2i", 0.2724, 0.3908, 0.9624], ["C", "2i", 0.2814, 0.0746, 0.9456], ["C", "2i", 0.477, 0.9526, 0.5521], ["O", "2i", 0.0446, 0.4694, 0.6621], ["O", "2i", 0.0581, 0.1257, 0.6662], ["O", "2i", 0.094, 0.1365, 0.4205], ["O", "2i", 0.2103, 0.472, 0.4559], ["O", "2i", 0.2278, 0.5315, 0.0266], ["O", "2i", 0.2901, 0.7774, 0.9276], ["O", "2i", 0.3434, 0.3735, 0.8622], ["O", "2i", 0.3588, 0.6686, 0.2943], ["O", "2i", 0.385, 0.0258, 0.6316], ["O", "2i", 0.4376, 0.6224, 0.7121], ["O", "2i", 0.4637, 0.1919, 0.4519]], "relaxed_in": "r²SCAN+rVV10", "starting_structure": "a measured one from the Crystallography Open Database"}, "ground_state": {"method": "r²SCAN+rVV10", "program": "our DFT code", "energy_above_hull_meV_per_atom": 115, "magnetic_order": "ferromagnetic", "kind_of_order_is_decided_in_this_method": false}, "notes_on_the_results": {"notes": ["The remaining notes are on the crystal's structure and ground state.", "Its Eu has a moment of about 6 μB, which marks it as trivalent, or nearly so. The real trivalent ion has no moment in its ground state, since its orbital moment, which is left out here, cancels its spin. r²SCAN+rVV10 also puts its one empty majority-spin 4f level at or just above the Fermi level, which closes any real gap or makes it far too narrow.", "The magnetic order is undecided, since the lowest states are too close to rank with confidence."]}, "run_times": {"this_property": ["Our DFT code, r²SCAN+rVV10 single point with Bader charges (62 atoms, 80 k-points, spin-polarised): 5.5 min on 16 vCPUs (AMD EPYC)."]}}